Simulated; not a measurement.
{"formula": "Mo2SeS3", "space_group": "P3m1", "property": "refractive index and optical absorption", "method": {"name": "r²SCAN+rVV10 by independent particles, moved to HSE06's gap, without excitons, local fields, phonons or spin–orbit coupling", "program": "dft", "known_error": "In our tests on 54 crystals with direct gaps over 1.2 eV, it missed the refractive index measured below the gap by 3% on average, while Abbe numbers were about a quarter too high, and absorption near the edge was often only half the measured."}, "notes": ["Local fields would lower the index and the absorption most for light polarised perpendicular to its layers. In our tests on four layered semiconductors, that index less the one within the layers was 0.2 to 0.6 too high, so a large birefringence may be half the real one, and a small one many times too small or of the wrong sign.", "The onsets share the error of HSE06's gap. In our tests on 150 semiconductors to which it gave 1 to 4 eV, HSE06 missed the measured gap by 0.3 eV on average, and was up to about 1 eV too narrow in ionic ones."], "caution": "Some of these results are doubtful; see the notes after them.", "structure": {"cell": {"a": 3.205, "c": 12.596}, "sites": [["Mo", "1a", 0, 0, 0], ["Mo", "1b", "1/3", "2/3", 0.4899], ["Se", "1a", 0, 0, 0.6252], ["S", "1a", 0, 0, 0.3682], ["S", "1b", "1/3", "2/3", 0.1228], ["S", "1b", "1/3", "2/3", 0.8773]], "relaxed_in": "r²SCAN+rVV10", "starting_structure": "a calculated one from the Materials Project"}, "values": {"refractive_index_at_long_wavelengths": 3.5, "electronic_permittivity": 12.4, "refractive_index_at_589_nm": 4.51, "refractive_index_at_589_nm_by_polarisation": {"across c": 5.13, "along c": 3.26}, "birefringence_at_long_wavelengths": 0.794, "birefringence_at_589_nm": 1.874, "abbe_number": null, "onset_of_direct_absorption_at_1_per_μm_eV": 1.98, "onset_above_band_gap_eV": 0.81, "onset_of_direct_absorption_at_10_per_μm_eV": 2.12, "direct_absorption_at_589_nm_per_μm": 8.1, "efficiency_of_an_ideal_solar_cell_0.5_μm_thick_by_direct_absorption_percent": 13.0}, "ground_state": {"method": "r²SCAN+rVV10", "program": "dft", "energy_above_hull_meV_per_atom": 7, "magnetic_order": "none"}, "notes_on_the_results": {"notes": ["Every transition is moved up by 0.30 eV, which makes the least direct gap 1.62 eV, as in HSE06. The band gap in HSE06 is 1.17 eV, and without phonons nothing is absorbed between the two.", "The transition across r²SCAN+rVV10's least direct gap, at K, is weak: its Kane energy 2|p|²/m is 0.10 eV, as a mean over polarisations (0.14 across c and 0.00 along c). The first transition at that point whose mean Kane energy is 1 eV or more lies 0.39 eV higher.", "Direct absorption that is under 1 per μm, but can still matter in a thick piece, begins at the least direct gap of 1.62 eV.", "Some polarisation reaches 1 per μm at 1.98 eV, and at 2.44 eV all of them do, a spread of 0.46 eV. By axis, it is first reached at 1.98 eV across c and 2.44 eV along c.", "Up to 9 eV, the mean ε₂, smoothed, has peaks of 20 at 3.2 eV and 14 at 5.8 eV.", "Light of 589 nm lies above the direct gap, so the index there is the real part of a complex one, which we haven't tested and which can change fast with the wavelength. The mean index rises by 0.6058 from 656 to 486 nm, for an Abbe number of 5.8, which doesn't count, since the crystal absorbs at or near those wavelengths.", "The mean indices, the absorption, its onsets and the efficiency are from n and k averaged over the three principal polarisations, whose permittivities are the eigenvalues of the complex tensor. The electronic permittivity is the mean of those eigenvalues in the static limit, and so needn't be the mean index squared. At 589 nm the three polarisations have indices of 3.26, 5.13 and 5.13, and coefficients 4πk/λ of 0.04, 12 and 12 per μm. Where the polarisations differ much, a real film or powder can be far from their mean, depending on its grains' size and orientation.", "Sunlight (AM1.5G) offers 41.4 mA/cm² above the band gap of 1.17 eV, of which a film 500 nm thick on a mirror, with no reflection at its front, absorbs 16.5. With only the radiative loss of a perfect absorber with that gap, a film's efficiency would be 13.0%. That counts only direct absorption. With so indirect a gap a real film also absorbs with a phonon's help, as silicon does, and could be far more efficient.", "The remaining notes are on the crystal's structure and ground state.", "An estimate puts this formula's other structure higher. It rests on a stored DFT result in the DFT code's r²SCAN, shifted by a fit to the scale of the DFT code's r²SCAN+rVV10. Only the shift depends on a structure that a learned potential relaxed.", "At its size, the gap in r²SCAN+rVV10 is typically 20 to 40% too narrow, by our tests, and can be under half the real one."]}, "run_times": {"this_property": ["HSE06 single point with band energies (6 atoms, 225 k-points, bands at 1 k-point): 2.0 min on 16 vCPUs (Intel Xeon).", "HSE06 single point (6 atoms, 225 k-points): 40 s on 16 vCPUs (Intel Xeon).", "r²SCAN+rVV10 single point with independent-particle optics, 2 runs (6 atoms, 363 k-points): 17 s (1 k-point for the optics, 19 empty bands) and 5.6 min (33 empty bands) on 4 vCPUs (Intel Xeon).", "Together these used 66 vCPU-minutes."]}}